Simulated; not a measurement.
{"formula": "CaPd2Sb", "space_group": "Pnma", "property": "electric field gradients and quadrupole couplings", "method": {"name": "r²SCAN", "program": "our DFT code", "known_error": "In our tests on 74 crystals, 83 quadrupole couplings of various elements lay typically 10% from the measured ones, and within 25% four times in five, though small ones can be far off."}, "notes": ["The gradients are for atoms at rest. Vzz is the tensor's principal value of largest size. A coupling is the size of eQVzz/h, for the isotope's tabulated quadrupole moment Q (Stone, IAEA, INDC(NDS)-0833, 2021).", "Spin–orbit coupling is left out, which can move the gradients at and beside Sb. In our tests it moved some heavy elements' by next to nothing, and Bi's in Bi₂Se₃ by over half.", "The gradient at Pd is what is left of large parts that cancel. In our repeats of gradients over 0.3 × 10²¹ V/m² that passed our other checks, our DFT code's and VASP's sizes differed by over a quarter at 3 of 36 sites of Pd and 12 of 55 of Pt."], "caution": "Some of these results are doubtful; see the notes after them.", "structure": {"cell": {"a": 7.626, "b": 7.204, "c": 6.131}, "sites": [["Ca", "4c", 0.0227, 0.25, 0.1606], ["Pd", "8d", 0.1751, 0.0513, 0.5737], ["Sb", "4c", 0.3742, 0.25, 0.8386]], "relaxed_in": "r²SCAN", "starting_structure": "a calculated one from the Alexandria database"}, "values": {"sites": {"Ca": {"Vzz_1e21_V_per_m2": 0.73, "asymmetry": 0.88, "isotope": "43Ca", "quadrupole_coupling_size_MHz": 0.718, "highest_NQR_line_MHz": 0.141}, "Pd": {"Vzz_1e21_V_per_m2": -5.75, "asymmetry": 0.96, "isotope": "105Pd", "quadrupole_coupling_size_MHz": 91.8, "highest_NQR_line_MHz": 24.4}, "Sb": {"Vzz_1e21_V_per_m2": 14.5, "asymmetry": 0.29, "Vzz_axis": "along a", "isotope": "121Sb", "quadrupole_coupling_size_MHz": 190, "highest_NQR_line_MHz": 56.0}}}, "ground_state": {"method": "r²SCAN", "program": "our DFT code", "energy_above_hull_meV_per_atom": 0, "magnetic_order": "none"}, "notes_on_the_results": {"notes": ["By Löwdin's projections, Sb's p orbital along the axis of Vzz holds 1.14 electrons, and the two across it 1.28 each on average. These counts move charge from anions to cations, so they compare only between sites with like neighbours, and to about 0.03 electron. In our tests an imbalance of under 0.2 electron followed the gradient poorly.", "At Ca and Pd, a coarser mesh of k-points may change the gradient by up to a quarter, or by 0.04 × 10²¹ V/m² where it is small.", "Where the asymmetry is near 1, Vzz's sign and axis say little.", "The remaining notes are on the crystal's structure and ground state.", "Learned potentials relaxed some other structures of this formula and put them higher, and DFT didn't calculate them, so one may still be lower."]}, "run_times": {"this_property": ["Our DFT code, r²SCAN single point with electric field gradients, 2 runs (16 atoms): 14 s (256 k-points) and 23 s (560 k-points) on 16 vCPUs (AMD EPYC).", "Our DFT code, r²SCAN single point (16 atoms, 256 k-points): 23 s on 16 vCPUs (AMD EPYC).", "Together these used 16 vCPU-minutes."]}}